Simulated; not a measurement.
{"formula": "CaNi2O4", "space_group": "P2/c", "property": "band gap", "method": {"name": "HSE06, without phonons or spin–orbit coupling", "program": "dft", "known_error": "In our tests on 44 magnetic insulators of 3d metals, HSE06 missed the measured gap, mostly an edge of absorption, by 0.7 eV on average, and was usually too wide."}, "notes": ["Coordinates of k are in the reciprocal axes of the conventional cell.", "The remaining notes are on the crystal's structure and ground state.", "r²SCAN+U can choose the wrong magnetic order, or give one to a crystal that really has none."], "caution": "The crystal's structure or ground state is in some doubt; see the notes after the results.", "values": {"band_gap_eV": 2.23, "gap_type": "direct", "valence_top_at": "zone-boundary point k = (0, 0.5, 0)", "conduction_bottom_at": "zone-boundary point k = (0, 0.5, 0)", "least_direct_gap_eV": 2.23, "sizes_of_the_largest_moments_within_atomic_spheres_μB": {"Ni": 0.88, "O": 0.15}}, "structure": {"cell": {"a": 5.842, "b": 4.942, "c": 11.935, "beta": 114.83}, "sites": [["Ca", "2e", 0, 0.1369, 0.25], ["Ca", "2f", 0.5, 0.5272, 0.25], ["Ni", "2a", 0, 0, 0], ["Ni", "2d", 0.5, 0, 0], ["Ni", "4g", 0.2418, 0.4961, 0.9916], ["O", "4g", 0.116, 0.3224, 0.0986], ["O", "4g", 0.1959, 0.1733, 0.9038], ["O", "4g", 0.3029, 0.1838, 0.586], ["O", "4g", 0.3862, 0.328, 0.3969]], "relaxed_in": "r²SCAN+U (U = 2.4 eV on Ni)", "starting_structure": "a calculated one from the Materials Project"}, "ground_state": {"method": "r²SCAN+U", "program": "dft", "energy_above_hull_meV_per_atom": 7, "band_gap_eV": 0.73, "magnetic_order": "ferrimagnetic", "kind_of_order_is_decided_in_this_method": false}, "notes_on_the_results": {"notes": ["Both edges belong to the majority spin.", "The remaining notes are on the crystal's structure and ground state.", "The magnetic order is undecided, since the lowest states are too close to rank with confidence."]}, "run_times": {"this_property": ["HSE06 single point with band energies (28 atoms, 24 k-points, bands at 2 k-points, spin-polarised): 1.8 min on 16 vCPUs (AMD EPYC)."]}}